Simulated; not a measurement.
{"formula": "CuSe", "space_group": "P6_3/mmc", "property": "the band gap in the modified Becke–Johnson potential, a semilocal stand-in for a hybrid", "method": {"name": "the mBJ potential, starting from the crystal as relaxed in r²SCAN", "program": "VASP 6.6.1", "run_in": "mBJ", "in_general": "Tran and Blaha's potential (2009) is made for gaps. It is self-consistent on the ground state's structure and magnetic order, without spin–orbit coupling. In our tests against measured gaps, it erred by 0.2 eV without bias for 29 common s–p semiconductors, where r²SCAN was 0.55 too low. mBJ averaged 0.7 too low for wide-gap insulators, 0.4 for empty d shells and 1.3 for copper(I). Open d shells can be far off. VASP gives the potential and its levels, and our own scripts find the band edges.", "caveats": ["The authors of mBJ fitted its two parameters to the measured band gaps of 23 solids, and this crystal may have been among them."]}, "structure": {"cell": {"a": 3.985, "c": 17.352}, "sites": [["Cu", "2c", "1/3", "2/3", 0.25], ["Cu", "4f", "1/3", "2/3", 0.6078], ["Se", "2d", "1/3", "2/3", 0.75], ["Se", "4e", 0, 0, 0.0693]], "relaxed_in": "r²SCAN", "starting_structure": "a calculated one from the Materials Project"}, "values": {"band_gap_in_mBJ_in_eV": 0, "excess_of_the_least_direct_gap_over_the_band_gap_in_mBJ_in_eV": null}, "notes_on_the_results": {"notes": ["Band gap in mBJ, by VASP, on the structure that r²SCAN gave: none, so it is a metal. It was run without spin, as the ground state has no moments, so a gap that needs moments, as a Mott insulator's does, would be missed.", "The potential's strength c, which follows from the cell's mean of |∇ρ|/ρ, is 1.27. Becke and Johnson's own potential has c = 1.", "Band gap in r²SCAN itself, by our DFT code in the ground state: none, so it is a metal."]}, "run_times": {"this_calculation": ["VASP, mBJ ground state and band-edge search (12 atoms, 128 k-points): 11 min on 16 vCPUs (AMD EPYC)."]}}